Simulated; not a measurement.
{"formula": "NbPSe", "space_group": "Immm", "property": "surface energy and work function", "of": {"face": "(0 0 1)", "termination": "Se, with Nb at 1.21 Å beneath it as cut"}, "method": {"name": "r²SCAN on a slab", "program": "dft", "known_error": "In our r²SCAN tests, work functions were 0.2 eV too low on average and up to 0.7 (37 faces of 16 crystals), and five elements' mean surface energies within 21% of measurement; compounds' are untested."}, "notes": ["The surface stress is rough: in our test on one face of a metal, it went from 0.8 to 1.9 N/m with the mesh and the thickness.", "The cut breaks 23.5 Nb–Se (2.76 Å) bonds per nm², besides 23.5 Se–Se (3.13 Å) contacts, for the two new faces together.", "The slab is bare and stoichiometric. A learned potential (PET-OMat) chose its cut and starting positions, from which r²SCAN relaxed it. A reconstruction may have been missed, and no other thickness was tried."], "structure": {"cell": {"a": 3.515, "b": 4.834, "c": 12.423}, "sites": [["Nb", "4i", 0, 0, 0.3841], ["P", "4g", 0, 0.237, 0], ["Se", "4j", 0.5, 0, 0.2131]], "relaxed_in": "r²SCAN", "starting_structure": "a measured one from the Crystallography Open Database", "slab": {"atoms": 18, "thickness_A": 18.6, "surface_cell": {"a": 3.52, "b": 4.83, "gamma": 90.0}}}, "values": {"surface_energy_J_per_m2": 1.09, "work_function_eV": 5.16, "tensile_surface_stress_averaged_over_directions_N_per_m": 3.0, "outer_atoms_move_out_from_slab_middle_A": {"Se": -0.12}}, "ground_state": {"method": "r²SCAN", "program": "dft", "energy_above_hull_meV_per_atom": 57, "magnetic_order": "none"}, "run_times": {"this_property": ["The learned potential PET-OMat, first guess at the structure, which DFT may not use (6 atoms): 8 s on 4 vCPUs (AMD EPYC).", "The learned potential PET-OMat, screening and relaxations of candidate slabs, 3 runs (at most 112 atoms): from 31 s (1 face) to 1.7 min (13 faces) on 16 vCPUs (AMD EPYC), summing to 2.8 min.", "r²SCAN relaxation in a fixed cell, 3 runs (cell with vacuum): from 26 s (18 atoms, 88 k-points, 5 steps) to 43 s (18 atoms, 66 k-points, 6 steps) on 16 vCPUs (Intel Xeon), summing to 1.7 min.", "r²SCAN single point, 6 runs: from 22 s (18 atoms, 192 k-points, cell with vacuum) to 63 s (18 atoms, 128 k-points, cell with vacuum) on 16 vCPUs (Intel Xeon), summing to 4.2 min.", "Together these used 2.3 vCPU-hours.", "These runs were for 3 cuts of its faces together."]}}